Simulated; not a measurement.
{"material": "GaN with Ca on 16.7% of the cation sites and Ti on 16.7% of the cation sites, stress-free", "series": ["GaN with 8 X on cation sites and 8 Ti on cation sites, in a cell of 48 formula units, stress-free: the element X changes", "GaN with n Ca on cation sites and n Ti on cation sites, in a cell of 48 formula units, stress-free: the number n changes", "GaN with 8 Ca on cation sites and 8 X on cation sites, in a cell of 48 formula units, stress-free: the element X changes"], "method": "Plane-wave PAW DFT in our DFT code, with static nuclei, in a neutral periodic cell of 48 formula units, Ga32Ca8Ti8N48. Structures were searched with the learned potential PET-MAD, which also proposed the steps, and relaxed on r²SCAN+rVV10's forces at the k-point (¼, ¼, ¼). Values in r²SCAN, PBEsol and LDA are each relaxed again in that functional, on its own lattice, and HSE06's are single points on the r²SCAN+rVV10 structures. Energies, gaps and charges are taken on four k-points that include Γ, after a search for lower electronic states, which also tries spin in the main method, and in the others if the gap is narrow. A gap is between the last filled and the first empty level there, a defect's included. The smooth cutoff is centred at 570 eV, or 510 eV in HSE06. The cell's size and c/a are free, and it keeps its hexagonal or cubic shape. The cations are in one fixed quasi-random arrangement. Coordinations are Hoppe's effective ones, with their weighted bond lengths. The layered structure is the wurtzite's own cell, relaxed with each column's mean buckling held at zero, so it needn't be a minimum. Rock salt and zinc blende have a quasi-random arrangement of their own. Two cells' levels are lined up by the mean electrostatic potential at their N atoms. There is no vibrational, surface or interface energy.", "known_errors": ["The checks against measurements give mean differences, for r²SCAN+rVV10 unless another method is named. Our marks were set beforehand. A value's is in brackets, and changes between compositions or stresses have to be within 50% of their size, with 80% going the right way.", "The lattice constant a, against AlScN and GaScN films: 0.8% off on 13 values (mark 1%); the changes are 31% off; 9 of 9 go the right way. This met our marks.", "The ratio c/a, against AlScN, AlBN, GaScN and ZnMgO films: 0.9% off on 20 values (mark 1.5%); the changes are 33% off; 12 of 12 go the right way. This met our marks.", "The HSE06 gap, against AlScN, AlBN, AlYN and ZnMgO films: 12% off on 13 values (mark 10%); the changes are 39% off; 7 of 8 go the right way. This missed our marks.", "The dopant's share past which rock salt is lower than wurtzite, against where it first appears in films: 33% off on 4 values (mark 25%). This missed our marks. It's 49% against 35 to 40% in AlScN, 37% against 58% in ZnMgO, and 19% against 30% in AlCrN.", "Other dopants weren't checked, nor the effects of vacancies or strain.", "VASP's r²SCAN+rVV10 differs by 1% on 7 energies (of 339 meV per formula unit on average).", "In undoped crystals, on 33 energies (of 350 meV per formula unit on average), the differences from the RPA are 3% for r²SCAN+rVV10, 5% for r²SCAN, 9% for PBEsol, 6% for LDA and 4% for HSE06.", "A doped cell's stress-free phases are searched twice, the second time harder. So a lower form may remain.", "Another quasi-random arrangement of the dopants changed 36 energies between phases by 5% on average, and 27 meV per formula unit at most."], "energy_over_the_wurtzite_phase_meV_per_formula_unit": {"layered hexagonal (held flat)": {"r²SCAN+rVV10": 270.2, "r²SCAN": 281.4, "PBEsol": 246.1, "LDA": 246.1, "HSE06": 284.6, "methods_agree_on_the_sign": "yes"}, "zinc blende": {"r²SCAN+rVV10": 44.7, "r²SCAN": 44.7, "PBEsol": 39.6, "LDA": 39.7, "HSE06": 48.0, "methods_agree_on_the_sign": "yes"}}, "lowest_of_these": {"r²SCAN+rVV10": "wurtzite", "r²SCAN": "wurtzite", "PBEsol": "wurtzite", "LDA": "wurtzite", "HSE06": "wurtzite"}, "changes": {"from": "GaN, stress-free", "the layered hexagonal (held flat) phase's energy over the wurtzite phase's, in meV per formula unit": {"r²SCAN+rVV10": -220.0, "r²SCAN": -214.0, "PBEsol": -222.0, "LDA": -240.9, "HSE06": -205.1, "methods_agree_on_the_sign": "yes"}, "the zinc blende phase's energy over the wurtzite phase's, in meV per formula unit": {"r²SCAN+rVV10": 31.0, "r²SCAN": 30.7, "PBEsol": 28.0, "LDA": 28.9, "HSE06": 29.1, "methods_agree_on_the_sign": "yes"}, "the wurtzite phase's gap, in eV": {"r²SCAN+rVV10": -0.63, "r²SCAN": -0.62, "PBEsol": -0.42, "LDA": -0.7, "HSE06": -0.65, "methods_agree_on_the_sign": "yes"}, "the wurtzite phase's last filled and first empty levels, in eV": {"HSE06": [0.22, -0.43]}}, "phases": {"wurtzite": {"search": "PET-MAD relaxed 51 starts, of which 51 kept this phase, and r²SCAN+rVV10 refined 2.", "r²SCAN+rVV10": {"a_A": 3.3, "c_A": 5.244, "c_over_a": 1.589, "mean_u": 0.3835, "least_and_most_buckling_of_a_column_A": [0.26, 0.74], "volume_per_cation_site_A3": 24.72, "by_element": {"Ga": {"coordination": 3.9, "bond_A": 1.955, "bader_charge_e": 1.64}, "Ca": {"coordination": 4.0, "bond_A": 2.279, "bader_charge_e": 1.45}, "Ti": {"coordination": 3.9, "bond_A": 1.926, "bader_charge_e": 2.02}, "N": {"coordination": 3.5, "bond_A": 1.962, "bader_charge_e": -1.67}}}, "r²SCAN": {"a_A": 3.307, "c_A": 5.26}, "PBEsol": {"a_A": 3.3, "c_A": 5.246}, "LDA": {"a_A": 3.27, "c_A": 5.195}, "gap_eV": {"r²SCAN+rVV10": 1.74, "r²SCAN": 1.74, "PBEsol": 1.47, "LDA": 1.43, "HSE06": 2.61}}, "layered hexagonal (held flat)": {"r²SCAN+rVV10": {"a_A": 3.449, "c_A": 4.605, "c_over_a": 1.335, "mean_u": 0.5, "least_and_most_buckling_of_a_column_A": [0.0, 0.0], "volume_per_cation_site_A3": 23.72, "by_element": {"Ga": {"coordination": 3.8, "bond_A": 1.984, "bader_charge_e": 1.66}, "Ca": {"coordination": 4.8, "bond_A": 2.277, "bader_charge_e": 1.43}, "Ti": {"coordination": 4.1, "bond_A": 1.976, "bader_charge_e": 2.05}, "N": {"coordination": 3.7, "bond_A": 2.003, "bader_charge_e": -1.69}}}, "r²SCAN": {"a_A": 3.453, "c_A": 4.634}, "PBEsol": {"a_A": 3.453, "c_A": 4.599}, "LDA": {"a_A": 3.423, "c_A": 4.546}, "gap_eV": {"r²SCAN+rVV10": 1.18, "r²SCAN": 1.19, "PBEsol": 0.9, "LDA": 0.85, "HSE06": 2.0}, "last_filled_and_first_empty_levels'_shifts_from_the_wurtzite_phase_eV": {"HSE06": [0.24, -0.37]}}, "rock salt": {"search": "PET-MAD relaxed 59 starts, of which 24 kept this phase, and r²SCAN+rVV10 refined 5.", "not_found": "In r²SCAN+rVV10 it distorted past our own limit of 0.40 Å rms. It ended 0.40 Å rms from that lattice's sites. That end lies at +424.2 meV per formula unit from the wurtzite phase."}, "zinc blende": {"search": "PET-MAD relaxed 51 starts, of which 51 kept this phase, and r²SCAN+rVV10 refined 2.", "r²SCAN+rVV10": {"a_A": 4.626, "volume_per_cation_site_A3": 24.75, "by_element": {"Ga": {"coordination": 3.9, "bond_A": 1.959, "bader_charge_e": 1.62}, "Ti": {"coordination": 3.9, "bond_A": 1.928, "bader_charge_e": 2.01}, "Ca": {"coordination": 4.0, "bond_A": 2.263, "bader_charge_e": 1.45}, "N": {"coordination": 3.6, "bond_A": 1.966, "bader_charge_e": -1.66}}}, "r²SCAN": {"a_A": 4.636}, "PBEsol": {"a_A": 4.627}, "LDA": {"a_A": 4.584}, "gap_eV": {"r²SCAN+rVV10": 1.93, "r²SCAN": 1.94, "PBEsol": 1.59, "LDA": 1.64, "HSE06": 2.76}, "last_filled_and_first_empty_levels'_shifts_from_the_wurtzite_phase_eV": {"HSE06": [-0.13, 0.01]}}}, "r²SCAN+rVV10_structure_of_the_wurtzite_phase": {"cell_A": [[9.899, 0.0, 0.0], [0.0, 11.43, 0.0], [0.0, 0.0, 10.488]], "fractional_positions": {"Ga": "0.9968 0.0029 0.9988; 0.1707 0.2447 0.0022; 0.0029 0.1579 0.2498; 0.9953 0.0031 0.5027; 0.1629 0.2572 0.5037; 0.9991 0.1708 0.7491; 0.1615 0.4190 0.7447; 0.9851 0.6685 0.2579; 0.1591 0.9187 0.2529; 0.9969 0.4984 0.5076; 0.9934 0.6657 0.7413; 0.1562 0.9134 0.7484; 0.3319 0.1625 0.2580; 0.5058 0.4123 0.2602; 0.5063 0.2521 0.4996; 0.3327 0.5002 0.0150; 0.5047 0.7376 0.0010; 0.5099 0.9198 0.2593; 0.5150 0.7511 0.4985; 0.5098 0.9040 0.7481; 0.8389 0.2504 0.9954; 0.6695 0.1628 0.2562; 0.6710 0.0005 0.5052; 0.8363 0.2454 0.5007; 0.6713 0.1719 0.7433; 0.8365 0.4144 0.7446; 0.6647 0.4937 0.0019; 0.8296 0.9208 0.2597; 0.6757 0.4989 0.5002; 0.8316 0.7552 0.5078; 0.6734 0.6637 0.7450; 0.8390 0.9262 0.7478", "Ca": "0.1649 0.4083 0.2419; 0.3319 0.9913 0.9941; 0.3332 0.9951 0.4893; 0.3345 0.1612 0.7382; 0.5059 0.4239 0.7510; 0.3314 0.6913 0.7587; 0.6618 0.0109 0.9880; 0.8252 0.7550 0.9843", "Ti": "0.9976 0.4975 0.9935; 0.1560 0.7434 0.0119; 0.1535 0.7483 0.4916; 0.5025 0.2585 0.0098; 0.3377 0.6705 0.2421; 0.3285 0.5028 0.4984; 0.8322 0.4127 0.2470; 0.6699 0.6651 0.2538", "N": "0.9947 0.9953 0.1891; 0.1664 0.2205 0.1831; 0.0013 0.1668 0.4371; 0.1635 0.4264 0.4546; 0.0041 0.0084 0.6866; 0.1445 0.2633 0.6861; 0.0053 0.1701 0.9384; 0.1667 0.4174 0.9547; 0.9727 0.5110 0.1777; 0.1551 0.7452 0.2011; 0.9885 0.6606 0.4429; 0.1341 0.9009 0.4343; 0.9975 0.5017 0.6939; 0.1348 0.7579 0.6671; 0.0186 0.6494 0.9295; 0.1406 0.8913 0.9394; 0.3347 0.9918 0.2243; 0.5037 0.2486 0.2012; 0.3313 0.1940 0.4405; 0.5064 0.4235 0.4461; 0.3319 0.9640 0.7096; 0.5219 0.2459 0.6751; 0.3459 0.1898 0.9545; 0.4931 0.4196 0.9735; 0.3563 0.5120 0.2053; 0.5086 0.7485 0.1972; 0.3332 0.6727 0.4327; 0.5287 0.9050 0.4383; 0.3110 0.5044 0.6722; 0.5282 0.7479 0.6750; 0.3231 0.6665 0.9863; 0.5073 0.8827 0.9288; 0.6698 0.0023 0.2052; 0.8374 0.2507 0.1879; 0.6728 0.1670 0.4399; 0.8395 0.4124 0.4314; 0.6704 0.0033 0.6932; 0.8379 0.2516 0.6870; 0.6666 0.2037 0.9301; 0.8350 0.4181 0.9381; 0.6709 0.4966 0.1957; 0.8238 0.7524 0.2095; 0.6762 0.6623 0.4350; 0.8353 0.9182 0.4477; 0.6978 0.5096 0.6774; 0.8351 0.7555 0.6968; 0.6439 0.6421 0.9294; 0.8494 0.9357 0.9243"}}, "run_times": ["one phase's search with PET-MAD, and its r²SCAN+rVV10 relaxations in our DFT code, 6 runs (96 atoms): 151 to 1,695 s each on 8 vCPUs (AMD EPYC, Intel Xeon).", "one route's r²SCAN+rVV10 relaxations and elastic bands in our DFT code, with starts and steps from PET-MAD (96 atoms): 603 s on 8 vCPUs (AMD EPYC).", "r²SCAN+rVV10 single points in our DFT code, with a search for lower electronic states and Bader charges (96 atoms): 1,884 s on 8 vCPUs (Intel Xeon).", "the phases, bands and saddle relaxed again in r²SCAN, in our DFT code, with steps from PET-MAD (96 atoms): 715 s on 8 vCPUs (AMD EPYC).", "r²SCAN single points in our DFT code, with a search for lower electronic states (96 atoms): 630 s on 8 vCPUs (Intel Xeon).", "the phases, bands and saddle relaxed again in PBEsol, in our DFT code, with steps from PET-MAD (96 atoms): 368 s on 8 vCPUs (AMD EPYC).", "PBEsol single points in our DFT code, with a search for lower electronic states (96 atoms): 158 s on 8 vCPUs (Intel Xeon).", "the phases, bands and saddle relaxed again in LDA, in our DFT code, with steps from PET-MAD (96 atoms): 851 s on 8 vCPUs (Intel Xeon).", "LDA single points in our DFT code, with a search for lower electronic states (96 atoms): 372 s on 8 vCPUs (Intel Xeon).", "HSE06 single points in our DFT code, with a search for lower electronic states (96 atoms): 7,703 s on 16 vCPUs (Intel Xeon)."]}